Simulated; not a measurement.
{"formula": "MgHgSi2P4", "space_group": "I-4", "property": "spin–orbit splittings at the band edges", "method": {"name": "r²SCAN with spin–orbit coupling", "program": "dft", "known_error": "In our tests on 11 semiconductors with no atom heavier than tellurium, r²SCAN's split-off energies were typically 5% under the measured ones (in Carrier and Wei, arXiv:cond-mat/0403409), while its gaps are usually too narrow, and its spin splittings have had only one test against measurement (Sakano et al., arXiv:1205.3005)."}, "notes": ["The bands, and so the gap, were made self-consistent with spin–orbit coupling, with no atom moved.", "Coordinates of k are in the reciprocal axes of the conventional cell.", "The remaining notes are on the crystal's structure and ground state.", "The gap in r²SCAN is typically 20 to 30% too narrow, by our tests."], "values": {"r²SCAN_gap_without_the_coupling_eV": 1.8, "r²SCAN_gap_with_the_coupling_eV": 1.79, "valence_top_at": "Γ", "conduction_bottom_at": "near k = (0.01, 0, 0.15)", "valence_split_off_energy_eV": 0.11, "valence_spin_splitting_meV": 0, "valence_spin_splitting_coefficient_α_eV_Å": "under 0.05", "conduction_spin_splitting_meV": 2}, "structure": {"cell": {"a": 5.674, "c": 10.428}, "sites": [["Mg", "2a", 0, 0, 0], ["Hg", "2c", 0, 0.5, 0.25], ["Si", "2b", 0, 0, 0.5], ["Si", "2d", 0, 0.5, 0.75], ["P", "8g", 0.2064, 0.2533, 0.6231]], "relaxed_in": "r²SCAN", "starting_structure": "a calculated one from the Open Quantum Materials Database"}, "ground_state": {"method": "r²SCAN", "program": "dft", "energy_above_hull_meV_per_atom": 0, "magnetic_order": "none"}, "notes_on_the_results": {"notes": ["Without the coupling, the valence edge at Γ has three levels within 156 meV. With it, the second pair of levels there lies 132 meV lower than the first, and the third 216 meV lower. That fits one threefold level which the crystal field has split, with a split-off energy of 107 meV, though the levels' orbitals weren't examined.", "Without the coupling, the conduction edge isn't a threefold level that lies clear of the other bands, so it gets no split-off energy.", "Spins at the valence edge: the band's two branches lie within 1 meV of each other. Near Γ they have no splitting that is linear in k, or one with a coefficient under 0.05 eV Å.", "Spins at the conduction edge: the band's two branches lie 2.4 meV apart. The edge lies 0.091 Å⁻¹ from Γ, where time reversal makes them meet, and 43 meV lower than the band there. That is more than the splitting, so the edge has been moved by something else, and no Rashba coefficient describes it. Close to Γ the band's branches part by 2αk, with α of 0.16 eV Å across [0 0 1] and next to nothing along it, which doesn't count as the edge's."]}, "run_times": {"this_property": ["r²SCAN+SOC single point with band energies (8 atoms, 4×4×4 k-mesh, with a search for the band edges): 60 s on 16 vCPUs (Intel Xeon)."]}}